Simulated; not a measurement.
{"formula": "Ca3Pd4In4", "space_group": "Immm", "property": "orbital make-up of the electronic states", "method": {"name": "r²SCAN, with Löwdin's projections of the states", "program": "our DFT code", "known_error": "In our tests on 61 crystals, our DFT code and VASP agreed within 0.05 eV on a centre and 1 point on a share nine times in ten, but another choice of orbitals often changes a share by 10 to 60% of itself, and typically moves a centre by 0.1 eV, or by 0.3 for an early metal's d and 0.7 for a metal's p."}, "notes": ["Our DFT code projects the states on free atoms' orbitals, made orthogonal by Löwdin's method, and our own script averages over energy, so counts and shares are approximate.", "A shell's centre is the mean energy of the middle 80% of its filled states, over all its element's atoms, and its marks are the means around their 10% and 90% points. Its count includes its share of the bonds, so a formally empty shell has one too.", "Energies are from the Fermi level, and states are counted down to −12 eV, or −17 for In 5s and In 5p. A shell may have gaps between its marks, so its centre is a mean and needn't be a level. Weight in a distant band can pull a mark far out, and the centre too.", "Densities of states are of both spins, and are converged to about 5%, except beside narrow peaks and in dips. Those at the Fermi level are averaged over about 0.1 eV, so beside a steep edge they take in its tail.", "The rest of the states lies in shells that aren't named, such as most elements' outer s, or in no orbital, as between the atoms. Most metals' empty p shells aren't projected on, so their neighbours' counts and shares take in part of that weight.", "The empty d shell of Ca is projected on for the shares, and not for the counts.", "The d shell of Ca is wide enough to take in part of the neighbours' states, so its weight at the Fermi level can be too high.", "These states are calculated without spin–orbit coupling, which would split In 5p."], "values": {"filled_shells": {"Pd 4d": {"electrons_per_atom": 9.5, "centre_eV": -2.99, "lower_mark_eV": -3.9, "upper_mark_eV": -2.0}, "In 5s": {"electrons_per_atom": 1.3, "centre_eV": -5.62, "lower_mark_eV": -7.9, "upper_mark_eV": -1.2}, "In 5p": {"electrons_per_atom": 2.3, "centre_eV": -2.61, "lower_mark_eV": -5.9, "upper_mark_eV": -0.4}}, "states_at_the_fermi_level_per_eV_per_atom": 0.43, "mean_states_per_eV_per_atom_in_ranges_from_the_fermi_level": {"−1.5 to 0 eV": 0.41, "−0.3 to 0 eV": 0.42, "0 to 0.3 eV": 0.41, "0 to 1.5 eV": 0.45}, "shares_at_the_fermi_level_percent": {"In 5p": 49, "Ca 3d": 17, "Pd 4d": 16, "In 5s": 6, "the rest": 12}, "states_at_the_fermi_level_per_eV_per_atom_of_its_element": {"Ca 3d": 0.28, "Pd 4d": 0.19, "In 5s": 0.076, "In 5p": 0.58}}, "structure": {"cell": {"a": 4.268, "b": 7.819, "c": 14.733}, "sites": [["Ca", "2a", 0, 0, 0], ["Ca", "4j", 0.5, 0, 0.3812], ["Pd", "4h", 0, 0.1829, 0.5], ["Pd", "4i", 0, 0, 0.2203], ["In", "8l", 0, 0.301, 0.329]], "relaxed_in": "r²SCAN", "starting_structure": "a calculated one from the Alexandria database"}, "ground_state": {"method": "r²SCAN", "program": "our DFT code", "energy_above_hull_meV_per_atom": 36, "magnetic_order": "none"}, "notes_on_the_results": {"notes": ["Within 1.5 eV of the Fermi level the density of states, per eV and atom and averaged over about 0.1 eV, is highest (0.53) at +0.90 eV. Within 1.5 eV of the Fermi level it is lowest (0.36) at −1.10 eV."]}, "run_times": {"this_property": ["Our DFT code, r²SCAN single point with density of states, 2 runs (11 atoms, 9×9×9 k-mesh, 16×16×16 k-mesh for the density of states): 76 to 79 s each on 16 vCPUs (AMD EPYC).", "Of these, the runs added for the analysis of the shells (methods run: r²SCAN) used 20 vCPU-minutes.", "Of these, the runs added for the analysis of the Fermi level (methods run: r²SCAN) used 21 vCPU-minutes.", "A calculation may also rest on runs that weren't added for it."]}}